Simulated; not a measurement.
{"formula": "Sr3MgGe2", "space_group": "Ibam", "property": "lattice thermal conductivity", "of": {"temperature_K": 600}, "method": {"name": "the phonons' Boltzmann equation with three-phonon, four-phonon and isotope scattering, and wave-like tunnelling between branches, on forces from r²SCAN", "program": "The DFT code, phono3py 4.13 and FourPhonon 1.3, with our own scripts for the force constants", "known_error": "In our test of r²SCAN near 300 K on 7 crystals with such strongly damped phonons, it was typically a factor of 1.4 from the measured value, and mostly too low."}, "notes": ["Sr and Mg are ordered here on sites with like surroundings, over which a real sample may mix them at random. The conductivity is the ordered model's. Scattering by disorder is left out, so the disordered alloy's may be several times lower, above all where it mixes unlike masses.", "The conductivity is a mean over directions, for the perfect lattice as it is at 0 K, whether or not that survives to this temperature.", "The force constants were fitted to the forces in 118 randomly displaced supercells, with Born charges found by perturbation theory with r²SCAN.", "The strongest bonds set the cubic forces' share, which says little of a loosely held atom.", "The carriers' medians are weighted by the heat that each mode carries, and that of the free path needn't be the product of the other two. These medians follow whichever modes still carry the heat, so more scattering can raise them.", "Branches are counted from the lowest at each wavevector.", "The phonons' mesh has 810 wavevectors, and a listed mode's share of the heat is that of all its equivalent wavevectors together. The modes nearest Γ also stand for the longer waves that the mesh misses, so their shares, and those of the lowest frequencies, depend on the mesh.", "Tunnelling between branches is in the conductivity, and is left out of the shares of the heat and of the medians.", "An element's sites are numbered in the order in which the structure lists them.", "Wavevectors q are in the reciprocal axes of the conventional cell."], "caution": "Some of these results are doubtful; see the notes after them.", "structure": {"cell": {"a": 7.493, "b": 14.792, "c": 6.805}, "sites": [["Sr", "4a", 0, 0, 0.25], ["Sr", "8j", 0.1779, 0.3161, 0], ["Mg", "4b", 0.5, 0, 0.25], ["Ge", "8j", 0.2195, 0.6097, 0]], "relaxed_in": "r²SCAN", "starting_structure": "a calculated one from the Alexandria database"}, "values": {"conductivity_W_per_m_K": 0.88, "conductivity_by_axis_W_per_m_K": {"a": 0.91, "b": 0.86, "c": 0.86}, "isotopically_pure_conductivity_W_per_m_K": 0.88, "conductivity_in_100_nm_grains_W_per_m_K": 0.75, "conductivity_by_axis_within_one_100_nm_grain_W_per_m_K": {"a": 0.77, "b": 0.71, "c": 0.78}, "frequency_below_which_heat_is_carried_in_100_nm_grains_cm-1": {"50%": 42, "90%": 129}, "percent_of_heat_by_the_lowest_three_branches_in_100_nm_grains": 60, "lattice_thermal_diffusivity_mm2_per_s": 0.67, "isochoric_heat_capacity_MJ_per_m3_K": 1.31, "heat_carriers": {"median_free_path_nm": 8.7, "median_speed_km_per_s": 2.0, "median_lifetime_ps": 3.8, "percent_of_heat_capacity_that_carries_half_the_heat": 1.0}, "frequency_below_which_heat_is_carried_cm-1": {"50%": 35, "90%": 118}, "percent_of_heat_by_frequency_cm-1": {"0 to 20": 27, "20 to 40": 27, "40 to 60": 16, "60 to 80": 9, "80 to 100": 6, "100 to 120": 4, "120 to 140": 4, "140 to 160": 1, "over 160": 4}, "percent_of_heat_by_branch": {"1": 23, "2": 21, "3": 22, "4": 2, "5": 3, "6": 3, "7 to 36": 26}, "modes_that_carry_the_most_heat": [{"branch": 3, "at": "q = (0, 1/5, 0)", "equivalent_wavevectors": 2, "frequency_cm-1": 17, "speed_km_per_s": 3.7, "lifetime_ps": 47, "percent_of_heat": 4.1}, {"branch": 3, "at": "q = (1/9, 0, 0)", "equivalent_wavevectors": 2, "frequency_cm-1": 16, "speed_km_per_s": 3.2, "lifetime_ps": 31, "percent_of_heat": 2.4}, {"branch": 3, "at": "q = (1/9, 1/5, 0)", "equivalent_wavevectors": 4, "frequency_cm-1": 28, "speed_km_per_s": 4.0, "lifetime_ps": 12, "percent_of_heat": 2.3}, {"branch": 1, "at": "q = (1/9, 0, 0)", "equivalent_wavevectors": 2, "frequency_cm-1": 13, "speed_km_per_s": 2.7, "lifetime_ps": 40, "percent_of_heat": 2.1}, {"branch": 2, "at": "q = (0, 0, 1/9)", "equivalent_wavevectors": 2, "frequency_cm-1": 15, "speed_km_per_s": 2.7, "lifetime_ps": 34, "percent_of_heat": 2.0}, {"branch": 3, "at": "q = (1/9, 1/5, 1/9)", "equivalent_wavevectors": 8, "frequency_cm-1": 35, "speed_km_per_s": 3.8, "lifetime_ps": 5.5, "percent_of_heat": 1.8}, {"branch": 2, "at": "q = (0, 1/5, 0)", "equivalent_wavevectors": 2, "frequency_cm-1": 13, "speed_km_per_s": 2.7, "lifetime_ps": 33, "percent_of_heat": 1.6}, {"branch": 2, "at": "q = (1/9, 0, 0)", "equivalent_wavevectors": 2, "frequency_cm-1": 14, "speed_km_per_s": 2.7, "lifetime_ps": 30, "percent_of_heat": 1.6}], "heat_capacity_weighted_anharmonic_linewidth_percent_of_frequency": 5.4, "cubic_forces_at_classical_thermal_displacements_percent_of_harmonic": 27, "four_phonon_percent_of_heat_carrying_phonons_scattering": 15, "tunnelling_percent_of_conductivity": 23}, "ground_state": {"method": "r²SCAN", "program": "dft", "energy_above_hull_meV_per_atom": 70, "magnetic_order": "none"}, "notes_on_the_results": {"notes": ["The conductivity would be 15% higher without four-phonon scattering, and unchanged in the relaxation-time approximation.", "Our own correction for the longest sound waves, which phono3py's mesh samples poorly, gives 9% of the conductivity.", "The grains' walls are taken to scatter every phonon. The conductivity in grains includes 0.21 W/(m K) of tunnelling, which was calculated again with the walls' scattering added to the modes' widths. The values by axis within one grain include tunnelling.", "Tunnelling isn't calculated again for the mean values without four-phonon scattering and with one isotope of each element, but is held at 0.20 W/(m K).", "By the fitted force constants, the lowest optical mode at Γ is 50 cm⁻¹, with 61% of its kinetic energy on Sr (61% on Sr2) and 34% on Ge; and the lowest mode of the waves that double the cell, at q = (1/2, 1/2, 0), is 30 cm⁻¹, with 82% of its kinetic energy on Sr (54% on Sr2 and 28% on Sr1) and 18% on Ge. Under 40 cm⁻¹ the fit can be off by tens of cm⁻¹, and can hide a weak instability. A mode can be low because its atoms are heavy, so these shares needn't show which atom is held most loosely.", "At 600 K its phonons are strongly damped. Heat then also shifts their frequencies, which is left out, and can change the value by a third or more.", "A separate calculation of its harmonic spectrum, by frozen waves, found no imaginary mode at its own wavevectors.", "The remaining notes are on the crystal's structure and ground state.", "At its size, the gap in r²SCAN is typically 20 to 40% too narrow, by our tests, and can be under half the real one."]}, "run_times": {"this_property": ["Drawing of randomly displaced supercells: 1 s on 4 vCPUs (Intel Xeon).", "r²SCAN single point, 110 runs: from 7 s (48 atoms, 4 k-points) to 57 s (36 atoms, 18 k-points) on 16 vCPUs, summing to 31 min.", "r²SCAN single point, 12 runs (36 atoms): from 31 s (4 k-points) to 43 s (6 k-points) on 4 vCPUs (Intel Xeon), summing to 7.5 min.", "r²SCAN DFPT permittivity and Born charges with their ground state (12 atoms, 120 k-points, further k-points of its own for the field's response): 66 s on 16 vCPUs (AMD EPYC).", "phono3py and FourPhonon, phonon Boltzmann transport with three-phonon scattering and randomly sampled four-phonon processes, after a fit of force constants to given forces (12 atoms, 810 three-phonon q-points): 5.4 min on 16 vCPUs (AMD EPYC).", "Together these used 11 vCPU-hours."]}}